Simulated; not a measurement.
{"formula": "Cu2FeAsO6", "space_group": "P1", "property": "Bader charges", "method": {"name": "r²SCAN+U (U = 3 eV on Cu and 2.5 eV on Fe), with Bader's analysis of the density", "program": "our DFT code", "known_error": "In our tests on over 100 crystals, our DFT code's and VASP's mean charges of an element differed by 0.01 e in the median, and by about 0.3 e at most, in perchlorates, where our DFT code's match a calculation with all the electrons."}, "notes": ["A Bader charge is not an oxidation state: in a salt it's usually smaller, and in an alloy it also counts how the atoms share the space.", "Our own script averages the atoms' charges, and gives any maximum of the density on a bond between two like atoms of a non-metal or metalloid to those atoms.", "The remaining notes are on the crystal's structure and ground state.", "In our tests on ten oxides and oxychlorides of divalent Cu, the gap in r²SCAN with a U missed measured ones by 0.4 eV on average, and was from 1.0 too narrow to 0.4 too wide.", "r²SCAN+U can choose the wrong magnetic order, or give one to a crystal that really has none.", "Where Cu is beyond divalent, the gap and the moments can be false: r²SCAN with a U gave both to LaCuO₃, whose films are paramagnetic metals (Wang et al., arXiv:2504.07369, 2025).", "With a U, an order of the d orbitals can distort a crystal far more than it really does."], "caution": "The crystal's structure or ground state is in some doubt; see the notes after the results.", "structure": {"cell": {"a": 4.965, "b": 5.066, "c": 5.272, "alpha": 63.8, "beta": 62.14, "gamma": 60.75}, "sites": [["Cu", "1a", 0, 0, 0], ["Cu", "1a", 0.4887, 0.5007, 0.5212], ["Fe", "1a", 0.2089, 0.2153, 0.3726], ["As", "1a", 0.6966, 0.7047, 0.8996], ["O", "1a", 0.0554, 0.8105, 0.6878], ["O", "1a", 0.3335, 0.587, 0.1927], ["O", "1a", 0.4192, 0.0472, 0.715], ["O", "1a", 0.5971, 0.9346, 0.1558], ["O", "1a", 0.7927, 0.4565, 0.6856], ["O", "1a", 0.9066, 0.3465, 0.1673]], "relaxed_in": "r²SCAN+U (U = 3 eV on Cu and 2.5 eV on Fe)", "starting_structure": "a calculated one from the Alexandria database"}, "values": {"mean_charges_e": {"Cu": 1.25, "Fe": 1.94, "As": 2.84, "O": -1.21}, "mean_basin_volumes_Å3": {"Cu": 8.9, "Fe": 7.8, "As": 6.0, "O": 11.1}}, "ground_state": {"method": "r²SCAN+U", "program": "our DFT code", "energy_above_hull_meV_per_atom": 101, "magnetic_order": "antiferromagnetic"}, "notes_on_the_results": {"notes": ["The remaining notes are on the crystal's structure and ground state.", "The crystal's relaxation began in space group R3 with 10 atoms in the primitive cell, and didn't keep that symmetry."]}, "run_times": {"this_property": ["Our DFT code, r²SCAN+U single point with Bader charges (20 atoms, 200 k-points, spin-polarised): 2.2 min on 16 vCPUs (AMD EPYC)."]}}